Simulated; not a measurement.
{"formula": "Mg8PtBi2", "space_group": "C2/m", "property": "Bader charges", "method": {"name": "r²SCAN, with Bader's analysis of the density", "program": "our DFT code", "known_error": "In our tests on over 100 crystals, our DFT code's and VASP's mean charges of an element differed by 0.01 e in the median, and by about 0.3 e at most, in perchlorates, where our DFT code's match a calculation with all the electrons."}, "notes": ["Sites are numbered by element in the order of the structure's list, and are given only where an element's atoms differ by 0.05 e or more.", "A Bader charge is not an oxidation state: in a salt it's usually smaller, and in an alloy it also counts how the atoms share the space.", "Our own script averages the atoms' charges, and gives any maximum of the density on a bond between two like atoms of a non-metal or metalloid to those atoms.", "Electrons between the atoms, as in an electride, count as an atom's unless the density has a maximum there.", "The values leave out spin–orbit coupling."], "structure": {"cell": {"a": 20.64, "b": 4.438, "c": 5.886, "beta": 95.88}, "sites": [["Mg", "4i", 0.0709, 0, 0.6487], ["Mg", "4i", 0.1311, 0, 0.1495], ["Mg", "4i", 0.2386, 0, 0.803], ["Mg", "4i", 0.4704, 0, 0.7659], ["Pt", "2a", 0, 0, 0], ["Bi", "4i", 0.3405, 0, 0.4798]], "relaxed_in": "r²SCAN", "starting_structure": "a calculated one from the Alexandria database"}, "values": {"mean_charges_e": {"Mg": 1.17, "Pt": -4.57, "Bi": -2.38}, "charges_of_unlike_sites_e": {"Mg1": 1.38, "Mg2": 1.26, "Mg3": 0.63, "Mg4": 1.4}, "mean_basin_volumes_Å3": {"Mg": 12.2, "Pt": 59.9, "Bi": 55.3}}, "ground_state": {"method": "r²SCAN", "program": "our DFT code", "energy_above_hull_meV_per_atom": 100, "magnetic_order": "none"}, "run_times": {"this_property": ["Our DFT code, r²SCAN single point with Bader charges (11 atoms, 336 k-points): 15 s on 16 vCPUs (AMD EPYC)."]}}